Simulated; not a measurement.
{"formula": "BP", "space_group": "F-43m", "property": "the elastic constants, and the bulk, shear and Young's moduli", "method": {"name": "small strains, starting from the crystal as relaxed in RPBE", "program": "our DFT code", "run_in": "RPBE", "as_run": ["Our DFT code strained the relaxed crystal, in RPBE."], "in_general": "The cell is strained slightly along each independent direction, its atoms are relaxed, and the elastic constants are read from the stresses, in the ground state's own method and magnetic order. The moduli are Hill's means for a dense polycrystal at 0 K. They say how a perfect crystal gives at first, and nothing of when it yields or breaks. Our DFT code, VASP or ABINIT gives the forces and stresses, and our own scripts fit the constants to them. Outside our DFT code they also relax the atoms, and they correct VASP's stress for its cutoff."}, "notes": ["Our DFT code strained the relaxed crystal, in RPBE."], "values": {"bulk_modulus_in_GPa": 155, "shear_modulus_in_GPa": 158, "Young's_modulus_in_GPa": 355}, "structure": {"cell": {"a": 4.575}, "sites": [["B", "4a", 0, 0, 0], ["P", "4c", 0.25, 0.25, 0.25]], "relaxed_in": "RPBE", "starting_structure": "a measured one from the Crystallography Open Database"}, "notes_on_the_results": {"notes": ["Elastic constants in GPa (atoms relaxed under strains of about 1%): C₁₁ = 330, C₁₂ = 67.9, C₄₄ = 180.", "A polycrystal, by Hill's mean: bulk modulus 155 GPa, shear modulus 158 GPa, Young's modulus 355 GPa, Poisson's ratio 0.12."]}, "run_times": {"this_calculation": ["Our DFT code, RPBE relaxation in a fixed cell for the elastic constants, 2 runs (2 atoms, 9×9×9 k-mesh, 3 steps): 3 s each on 4 vCPUs (Intel Xeon)."]}}